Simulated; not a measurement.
{"property": "migration barrier of a dopant or an impurity", "host": "SnO2", "host_structure": "rutile", "guest": "Mo", "defect": "interstitial Mo", "charge": 3, "unpaired_electrons": 3, "choice_of_charge": "A rough first look in r²SCAN tried the charges +6, +5, +4, +3 and +2. This one was taken as the lowest of those over part of the gap. It needn't be the stable one at a given Fermi level.", "definition": "The highest point of the lowest path that was found on which the guest can travel without end in at least one direction, counted from the defect's lowest form (a form is a relaxed local minimum), at a fixed charge and spin. As for diffusion in equilibrium, the path needn't pass through that form, though a guest that starts there has to get out of it first. The guest may take a host atom's site while that atom stays beside it (within 3.3 Å for the lowest form, unless the path has a lower one, and about 4.7 Å on the way, or 0.3 Å more in the larger cell). It leaves out the energy to form the defect, and any trapping at others.", "method": "Plane-wave PAW DFT in our DFT code, on the host's r²SCAN lattice, with the supercell fixed and all atoms free. Forms were relaxed from many starts and joined by climbing-image elastic bands, in r²SCAN at 420 eV, in 72 sites with one mean-value k-point. The search then went on from its low forms and hops in 270 sites with one mean-value k-point. In all it took 206 relaxations and 159 bands in r²SCAN. r²SCAN's barrier is from single points on the deciding structures, at 520 eV with 2×2×2 k-points. HSE06's adds to each of those the change from r²SCAN to HSE06 in the 72-site cell, where both relaxed the forms and the bands. HSE06 had no search of its own. The number of unpaired electrons was held, and a path on which it changes could be lower. A charged cell has a uniform background, and no correction, which would nearly cancel in a barrier. There is no zero-point, thermal, spin–orbit or added dispersion term.", "known_errors": "Against measured barriers of interstitials, r²SCAN missed 13 in covalent semiconductors, mostly silicon, by 0.11 eV on average (at worst 0.75 too low); 5 of H, Li and He in TiO₂, SnO₂ and In₂O₃ by 0.42 eV on average (at worst 1.15 too low); and 10 loosely measured ones, most in nitrides, by 0.43 eV on average (at worst 1.15 too low). HSE06 did about as well. None was of a halogen or in HfO₂, ZrO₂ or Al₂O₃, and a measured barrier can include trapping or be along a harder direction. The search can miss a lower form or path. A second one, with other random starts and twice the effort, moved 3 of 97 barriers by over 0.1 eV. VASP, on the same structures, came within 0.02 eV of 18 r²SCAN barriers of closed-shell defects in hosts with a gap, on average, and 0.11 at worst.", "doubts": ["Some of these results are doubtful; see the notes after them."], "migration_barrier_eV": {"r2SCAN": 1.6, "HSE06": 1.8}, "r2SCAN_barrier_is_for_travel": "along [1 0 0]", "directions": {"about": "These are r²SCAN's as relaxed, and those by extent count from form A. Directions and planes are in the conventional cell, and stand for their equivalents, which together may span more dimensions than one path does. All but the lowest had a lighter search, and so are upper bounds.", "r2SCAN_barriers_by_extent_of_travel_eV": {"along [1 0 0]": 1.6, "in all three dimensions": 1.75}}, "path": {"about": "Structures and energies here are r²SCAN's as relaxed, before the final single points, and energies count from form A. A letter stands for all of a form's copies by symmetry, and a hop may be taken either way. Up to five of the lowest forms are listed, with those on the path. Other atoms than those named may lie well off their sites.", "forms": {"A": {"r2SCAN_energy_eV": 0.0, "is": "Mo between the sites. Nearest to the guest are 6 O at 2.02 to 2.13 Å."}, "B": {"r2SCAN_energy_eV": 0.73, "is": "Mo on a site of Sn, with a displaced Sn atom 3.0 Å from it. Nearest to the guest are 4 O at 1.90 to 2.00 Å and 2 O at 2.20 to 2.31 Å."}, "C": {"r2SCAN_energy_eV": 0.76, "is": "Mo 0.4 Å from a site of Sn, with a displaced Sn atom 2.7 Å from it. Nearest to the guest are 3 O at 1.95 to 1.99 Å and 3 O at 2.28 to 2.36 Å."}, "D": {"r2SCAN_energy_eV": 0.79, "is": "Mo on a site of Sn, with a displaced Sn atom 4.0 Å from it. Nearest to the guest are 5 O at 1.97 to 2.04 Å and 1 O at 2.25 Å."}, "E": {"r2SCAN_energy_eV": 1.72, "is": "Mo between the sites. Nearest to the guest are 6 O at 1.98 to 2.20 Å."}}, "hops": [{"hop": 1, "between": ["A", "C"], "largest_moves": "Mo by 2.0 Å and Sn by 1.9 Å", "r2SCAN_energies_along_it_eV": [0.0, 0.25, 0.5, 0.88, 0.99, 1.08, 0.76]}, {"hop": 2, "between": ["C", "B"], "largest_moves": "Sn by 1.6 Å", "r2SCAN_energies_along_it_eV": [0.76, 1.11, 1.45, 1.14, 0.73]}, {"hop": 3, "between": ["B", "D"], "largest_moves": "Sn by 1.6 Å", "r2SCAN_energies_along_it_eV": [0.73, 1.1, 1.6, 1.15, 0.79], "is_the_highest": true}, {"hop": 4, "between": ["D", "D"], "largest_moves": "Sn by 1.9 Å and Sn by 1.9 Å", "r2SCAN_energies_along_it_eV": [0.79, 0.88, 1.02, 1.08, 1.02, 0.88, 0.79]}], "a_sequence_of_hops_that_repeats": [1, 2, 3, 4, 3, 2, 1], "at_the_highest_saddle": "Nearest to the guest are 6 O at 1.97 to 2.17 Å."}, "other_spins_with_energies_over_this_lowest_form": [{"unpaired_electrons": 1, "lowest_form_eV": {"r2SCAN": 0.16, "HSE06": 0.3}, "top_of_its_path_eV": {"r2SCAN": 1.38, "HSE06": 1.51}}], "r2SCAN_as_relaxed_by_sites_in_the_supercell_eV": {"72": 1.75, "270": 1.6, "72, for the larger cell's form and saddle": 1.75}, "structures": {"about": "The cells are the host's r²SCAN ones. The atoms are those within 4.5 Å of the guest, in Å from it, as r²SCAN relaxed them. The saddle needn't lie beside the lowest form.", "space_group": "P4_2/mnm (136)", "conventional_cell_ang": [[4.76, 0.0, 0.0], [0.0, 4.76, 0.0], [0.0, 0.0, 3.2]], "supercell_ang": [[14.28, 0.0, 0.0], [0.0, 14.28, 0.0], [0.0, 0.0, 16.002]], "lowest_form": ["Mo 0.00 0.00 0.00", "O -1.11 -1.69 0.00", "O 1.10 1.70 0.00", "O -1.34 0.83 1.43", "O 1.34 -0.83 1.44", "O -1.34 0.83 -1.44", "O 1.34 -0.83 -1.44", "Sn 2.76 0.07 0.00", "Sn -2.76 -0.07 0.00", "Sn -0.01 -2.58 1.64", "Sn 0.01 2.58 1.64", "Sn -0.01 -2.58 -1.64", "Sn 0.01 2.58 -1.64", "O 0.94 -3.33 0.00", "O -0.95 3.33 0.00", "O 0.90 1.48 3.15", "O -0.90 -1.48 3.15", "O 0.90 1.48 -3.15", "O -0.90 -1.48 -3.15", "O 3.35 0.94 1.67", "O -3.35 -0.94 1.67", "O 3.35 0.94 -1.67", "O -3.35 -0.94 -1.67", "Sn 2.34 0.01 3.21", "Sn -2.34 -0.01 3.21", "Sn 2.34 0.01 -3.21", "Sn -2.34 -0.01 -3.21", "O 3.89 -1.52 0.00", "O -3.89 1.52 0.00", "O -1.48 -3.93 1.61", "O 1.48 3.93 1.61", "O -1.48 -3.93 -1.61", "O 1.48 3.93 -1.61"], "highest_saddle": ["Mo 0.00 0.00 0.00", "O 0.85 -0.96 -1.50", "O 1.40 1.39 0.03", "O -0.95 0.86 -1.56", "O -0.94 0.90 1.56", "O -1.43 -1.56 0.19", "O 1.00 -0.89 1.71", "Sn -0.03 -0.02 -3.19", "Sn -0.06 0.38 3.28", "Sn -0.01 -2.42 2.42", "O 1.40 -3.24 0.20", "O -1.48 3.27 0.02", "O -3.34 1.43 0.02", "O 3.34 -1.43 -0.08", "Sn 2.36 2.35 -1.60", "Sn -2.40 2.34 -1.59", "Sn -2.36 -2.39 -1.59", "Sn 2.33 -2.44 -1.58", "O 1.44 1.40 -3.17", "Sn 2.43 2.40 1.60", "Sn -2.44 2.38 1.61", "O -1.55 -1.43 3.15", "O -1.45 -1.50 -3.17", "O 1.51 1.53 3.23", "Sn 2.78 -2.37 1.56", "Sn -2.80 -2.45 1.54", "O 0.90 3.79 -1.57", "O 3.81 0.91 -1.58", "O 3.81 0.87 1.61", "O -3.83 -0.94 -1.54", "O 0.93 3.80 1.62", "O -0.89 -3.84 -1.54", "O -3.96 -0.89 1.61", "O -1.01 -3.94 1.68"]}, "notes_on_the_results": {"doubts": ["At the lowest form or the saddle a carrier is only weakly bound, and spreads over much of the supercell.", "If the spin changes on the way, to 1 unpaired electrons, the barrier in r²SCAN could be as low as 1.38 eV. The crossing between the spins wasn't calculated.", "If the spin changes on the way, to 1 unpaired electrons, the barrier in HSE06 could be as low as 1.51 eV. The crossing between the spins wasn't calculated."]}, "warnings_in_any_run_including_those_set_aside": {"cutoff_below_recommended": "The cutoff of 420 eV is below the recommended 500 eV.", "changed_orbitals": "An atom's p, d or f electrons moved to other orbitals or atoms between two SCF runs.", "changed_spin": "The magnetic moment of an atom or the cell changed by 0.2 Bohr magnetons between two SCF runs.", "neb_electronic_states": "The barrier may be based on energies from two different electronic states.", "neb_end_point": "The last end point is at least 1.077 eV higher than another geometry on the same side of the energy maximum, so the barrier from this end point is underestimated.", "lost_moment": "An atom or the cell lost its initial magnetic moment.", "barrier_in_doubt": "The path is highest at an end point, so it has no barrier, to the accuracy of force_tolerance.", "gap_may_close": "The band gap may be spurious or overestimated because this calculation uses exact exchange with too few k-points."}, "run_times": ["a first look at one charge, with several r²SCAN relaxations side by side, in our DFT code (73 atoms): 605 s on 16 vCPUs (AMD EPYC).", "a stretch of the search, which is many r²SCAN relaxations and elastic bands, in our DFT code, 7 runs (73 atoms): 164 to 7,553 s each on 16 vCPUs (AMD EPYC, Intel Xeon).", "r²SCAN single point, in our DFT code, 6 runs (73 atoms): 14 to 31 s each on 16 vCPUs (AMD EPYC, Intel Xeon).", "a stretch of the search, which is many r²SCAN relaxations and elastic bands, in our DFT code, 7 runs (271 atoms): 1,388 to 8,684 s each on 32 vCPUs (AMD EPYC, Intel Xeon).", "r²SCAN single point, at the higher cutoff and on the finer mesh, in our DFT code, 6 runs (271 atoms): 672 to 1,576 s each on 16 vCPUs (AMD EPYC, Intel Xeon).", "relaxations in r²SCAN and then in HSE06, in our DFT code, 2 runs (73 atoms): 177 to 515 s each on 16 vCPUs (AMD EPYC, Intel Xeon).", "elastic bands in r²SCAN and then in HSE06, with their ends' relaxations, in our DFT code, 4 runs (73 atoms): 626 to 1,830 s each on 16 vCPUs (AMD EPYC, Intel Xeon).", "HSE06 single point, in our DFT code, 2 runs (73 atoms): 86 to 168 s each on 16 vCPUs (AMD EPYC, Intel Xeon)."]}